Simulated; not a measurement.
{"formula": "AgGaS2", "space_group": "Pna2_1", "property": "point defect", "of": {"defect": "interstitial S"}, "method": {"name": "DD-RSH-CAM supercell at one k-point, with the atoms held where r²SCAN left them after a search in PBEsol, and corrected for its size", "program": "VASP 6.6.1, with our DFT code for the band gap and the permittivities, and pydefect 0.10.1 for the correction"}, "notes": ["Charges from +2 to −2 were calculated, in a supercell of 64 atoms whose images lie 12.3 Å apart. There, at one mean-value k-point, away from Γ, VASP relaxed 16 defect structures with PBEsol, and then, with r²SCAN, the best at each charge that the defect held. A relaxation stops, often at its first step in the second functional, once it is predicted to gain under 4 meV more in the first or 8 meV in the second, and that gain is counted. One that runs out of steps may have up to 50 meV left. The size correction (after Kumagai and Oba) uses a static permittivity of 8.7 to 9.1 by axis.", "Each charge's spin was chosen at a k-point that splits degenerate levels, and in PBEsol unless another came close there, so a higher one may be the true one. Only its likeliest places were calculated, so a lower one may have been missed. Only the nearest neighbours are listed, so longer bonds may be left out.", "The remaining notes are on the crystal's structure and ground state.", "r²SCAN puts Cu's and Ag's filled d levels too high, so such a compound's gap is typically 0.6 to 1.1 eV too narrow, and can close."], "caution": "Some of these results are doubtful; see the notes after them.", "values": {"host_band_gap_eV": 2.95, "stable_charges": [1, 0, -2], "transition_levels": [{"charges": "+1/0", "above_valence_band_eV": 0.76, "below_conduction_band_eV": 2.18}, {"charges": "0/-2", "above_valence_band_eV": 2.7, "below_conduction_band_eV": 0.25}]}, "structure": {"cell": {"a": 6.631, "b": 8.043, "c": 6.478}, "sites": [["Ag", "4a", 0.0856, 0.1263, 0], ["Ga", "4a", 0.0689, 0.6261, 0.008], ["S", "4a", 0.0589, 0.6083, 0.6545], ["S", "4a", 0.1001, 0.1404, 0.6097]], "relaxed_in": "r²SCAN", "starting_structure": "a guess, made by putting other elements into another crystal's structure, and relaxing or resizing it with learned potentials"}, "ground_state": {"method": "r²SCAN", "program": "our DFT code", "energy_above_hull_meV_per_atom": 0, "magnetic_order": "none"}, "notes_on_the_results": {"notes": ["VASP then ran DD-RSH-CAM on six of the defect's structures and on the perfect cell, with the atoms held. Those are the states that were stable in r²SCAN or might become so, and the hybrid hasn't tested any other charge. The valence-band top is the perfect cell's highest level, moved by r²SCAN's step from its k-point to the true top, and the gap of 2.9 eV is DD-RSH-CAM's by our DFT code. DD-RSH-CAM's share of exact exchange falls from 100% at short range to 16% at long range, which is the inverse of the crystal's electronic permittivity, and is half way between at 0.4 Å.", "As the Fermi level rises through the gap, the defect's charge goes from +1 to 0, then −2. (+1/0) lies 0.76 eV above the valence-band top and 2.18 eV below the conduction-band bottom. (0/−2) lies 2.70 eV above the valence-band top and 0.25 eV below the conduction-band bottom. It takes more than one electron at once (negative U), and there the charge −1 lies 0.94 eV higher.", "Counting from the valence-band top, the study from r²SCAN's energies, in HSE06's gap of 2.4 eV, has (+2/+1) at 0.08 eV; (+1/0) at 0.67 eV; (0/−2) at 2.18 eV. That puts (+2/+1) 2.30 eV, (+1/0) 1.71 eV and (0/−2) 0.20 eV below HSE06's conduction-band bottom.", "At a charge of −2, it has 2 Ga at 2.30 to 2.34 Å and 2 Ag at 2.38 to 2.80 Å, and one S atom has moved 1.3 Å away from it. At a charge of 0, it has 1 S at 2.03 Å and 1 Ga at 2.24 Å, and one S atom has moved 1.1 Å away from it. At a charge of +1, with one unpaired electron and 40% of the atoms' spin on one S, it has 1 S at 1.99 Å, and one Ag atom has moved 0.9 Å away from it.", "At a charge of +2, DD-RSH-CAM leaves a force of 1.0 eV/Å, net of any in the perfect cell, on an atom of a localised state that misses being stable by 0.10 eV, so that state might gain up to some tenths of an eV by relaxing.", "That near the conduction-band bottom, and at so high a charge, (0/−2) may not lie in the gap at all, given the error of the correction for the cell's size.", "Another form of this crystal is 3 meV per atom lower, so this one may be unstable to a distortion that this supercell can't hold."], "on_the_method": {"known_error": "This sort of defect wasn't checked systematically, but donors' levels deeper than 0.1 eV were 0.4 eV from measured ones on average, and anion vacancies' 0.2 eV."}}, "run_times": {"this_property": ["Our DFT code, r²SCAN DFPT permittivity and Born charges with their ground state (16 atoms, 48 k-points, further k-points of its own for the field's response): 54 s on 16 vCPUs (AMD EPYC).", "Our DFT code, RPA@r²SCAN dielectric matrix at one q-point with its ground state (16 atoms, 2 k-points, 1,441 empty bands, 150 eV screening cutoff): 43 s on 16 vCPUs (AMD EPYC).", "Our DFT code, DD-RSH-CAM single point (16 atoms, 36 k-points): 1.9 min on 16 vCPUs (AMD EPYC).", "Our DFT code, DD-RSH-CAM's screened stand-in single point with band energies (16 atoms, 36 k-points, bands at 1 k-point): 2.3 min on 16 vCPUs (AMD EPYC).", "Our DFT code, r²SCAN single point (16 atoms, 36 k-points): 17 s on 4 vCPUs (AMD EPYC).", "Our DFT code, HSE06 single point with band energies (16 atoms, 36 k-points, bands at 1 k-point): 1.8 min on 16 vCPUs (AMD EPYC).", "Our DFT code, r²SCAN single point with band energies (16 atoms, 64 k-points, bands at 4 k-points): 21 s on 4 vCPUs (AMD EPYC).", "Our DFT code, r²SCAN DFPT Γ-point phonons, permittivity and Born charges with their ground state (16 atoms, 48 k-points, further k-points of its own for the field's response): 1.9 min on 16 vCPUs (AMD EPYC).", "pydefect, finite-size charge corrections, 28 runs: 2 to 3 s each on 4 vCPUs, summing to 57 s.", "Its runs, timed or not, include those on the perfect crystal, and the semilocal search for the defect's structures."]}}